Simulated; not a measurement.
{"formula": "CuAu2Zn", "space_group": "I4/mmm", "property": "relaxed structure and formation energy", "method": {"name": "r²SCAN", "program": "dft", "known_error": "On alloys and other crystals with few anions or none in our tests, it missed measured formation enthalpies by 0.05 eV per atom and volumes by 1.5% on average. Its competing phases and elements may have used any of our builds. Put on one zero, their energies agreed within 0.13 meV per atom in nine of ten, but about one magnetic run in fifty ended in another state."}, "notes": ["A learned potential took the relaxation's first steps, and DFT finished it. No distortion of lower symmetry was looked for, except any that an order of spins or orbitals brings, so the crystal may be unstable against one.", "The values with spin–orbit coupling rest on a further run, with no atom moved. All the others leave it out.", "The hull is built from a list of measured and predicted phases of these elements, in the same method. Most of those were relaxed by a learned potential and then loosely by DFT, which in a few left the potential's cell as it was.", "In our tests the cohesive energies of 22 transition metals missed by 0.4 eV per atom on average, and a compound carries its elements' errors in proportion.", "The states at the Fermi level are averaged over about 0.1 eV.", "The formation energy is relative to fcc Cu, fcc Au and hcp Zn."], "caution": "Some of these results are doubtful; see the notes after them.", "values": {"formation_energy_eV_per_atom": -0.153, "energy_above_hull_meV_per_atom": 0, "cohesive_energy_eV_per_atom": 3.21, "band_gap_eV": 0.0, "states_at_fermi_level_per_eV_per_atom": 0.26, "unenhanced_sommerfeld_coefficient_mJ_per_K2_per_mol_of_atoms": 0.62, "density_g_per_cm3": 14.46, "volume_Å3_per_atom": 15.01, "magnetic_order": "none", "formation_energy_with_spin_orbit_eV_per_atom": -0.16, "band_gap_with_spin_orbit_eV": 0.0, "states_at_fermi_level_with_spin_orbit_per_eV_per_atom": 0.27, "dimensions_of_bonding": 3, "is_polar": false, "nearest_neighbours_Å": {"Au–Zn": 2.69, "Cu–Au": 2.69}, "neighbours": {"Cu": "8 Au at 2.69 Å and 6 Zn (2 at 3.04 and 4 at 3.14 Å)", "Au": "4 Cu at 2.69 Å, 4 Zn at 2.69 Å and 6 Au (2 at 3.04 and 4 at 3.14 Å)", "Zn": "8 Au at 2.69 Å and 6 Cu (2 at 3.04 and 4 at 3.14 Å)"}, "lowest_mixture_of_other_formulas": [{"formula": "Cu2Au3Zn", "space_group": "Cmmm", "share_of_atoms": 0.75, "formation_energy_eV_per_atom": -0.117, "structure_is_from": "Alexandria"}, {"formula": "AuZn", "space_group": "P2_13", "share_of_atoms": 0.25, "formation_energy_eV_per_atom": -0.232, "structure_is_by_analogy": true}], "energy_above_that_mixture_meV_per_atom": -7}, "structure": {"cell": {"a": 4.441, "c": 6.089}, "sites": [["Cu", "2a", 0, 0, 0], ["Au", "4d", 0, 0.5, 0.25], ["Zn", "2b", 0, 0, 0.5]], "relaxed_in": "r²SCAN", "before_relaxation": {"source": "a calculated one from the Open Quantum Materials Database", "space_group": "I4/mmm", "cell": {"a": 4.5, "c": 6.134}, "sites": [["Cu", "2a", 0, 0, 0], ["Au", "4d", 0, 0.5, 0.25], ["Zn", "2b", 0, 0, 0.5]]}}, "notes_on_the_results": {"notes": ["The AuZn in the mixture lies 10 meV per atom below a measured form, which is in space group Pm-3m (COD 1510322).", "Another structure of this formula, one from the Materials Project in space group Fm-3m, is level with the crystal, and has nearly the same volume.", "No lower state came from starting with parallel spins."]}, "run_times": {"relaxation_and_ground_state": ["The learned potential PET-MAD, first guess at the structure, which DFT may not use (4 atoms): 9 s on 4 vCPUs (AMD EPYC).", "r²SCAN single point, 4 runs (4 atoms): from 5 s (144 k-points, spin-polarised) to 8 s (8×8×8 k-mesh, spin-polarised, light settings) on 4 vCPUs (AMD EPYC), summing to 27 s.", "r²SCAN relaxation (4 atoms, 600 k-points, 5 steps): 9 s on 4 vCPUs (AMD EPYC).", "r²SCAN relaxation (4 atoms, 15×15×15 k-mesh, 8 steps): 15 s on 16 vCPUs (AMD EPYC).", "r²SCAN single point with band energies (4 atoms, 9×9×9 k-mesh, bands at 307 k-points): 12 s on 4 vCPUs (AMD EPYC).", "r²SCAN single point with density of states (4 atoms, 13×13×13 k-mesh): 15 s on 4 vCPUs (AMD EPYC).", "r²SCAN+SOC single point with density of states (4 atoms, 13×13×13 k-mesh): 19 s on 16 vCPUs (AMD EPYC).", "Together these used 14 vCPU-minutes."]}}